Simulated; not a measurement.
{"material": "amorphous LuTbO₃ on GaN", "family": "amorphous insulators on GaN and silicon carbide", "design": {"channel": "GaN", "host": "Tb", "guest": "Lu", "share": 0.5, "nitrogen": 0}, "what": "one periodic stack of amorphous LuTbO₃ and GaN(0001), with two interfaces", "formula": "Ga120Lu21Tb21H18N120O72", "method": "Quenched from the melt with the learned potential PET-MAD, and partly relaxed in r²SCAN (our DFT code) with the channel's inner planes held. The barriers use this stack's line-up, HSE06 edges for the channel, and dielectric-dependent PBE0 edges for the vibrating glass. The channel is two mirrored halves, whose backs are capped with hydrogen and face each other across a gap.", "check_against_measurements": {"summary": "Barriers for holes were compared with 18 photoemission values from three groups, mostly of simple oxides on GaN. A change of insulator within one group's values was 0.63 eV off, against 1.03 eV for predicting no change, but among the metal oxides alone it was hardly better than predicting no change. Barriers for electrons failed the same check (1.6 eV off, no better than no change), and oxynitrides, the interface's own dipole and the other properties are unchecked.", "properties": {"barrier for holes": {"bar": "missed, with an error in a change of 0.63 eV, where 0.5 was allowed and predicting no change gives 1.03", "least_change_taken_as_resolved": "0.65 eV"}}, "failed": {"barrier for electrons": "an error in a change of 1.63 eV, against a bar of 0.50 and 1.60 for predicting no change"}}, "known_limit": "Against 12 measured cases on GaN and SiC, ten of this method's conduction edges were within about 0.8 eV, as often high as low. MgO's was about 3 eV too low, and that of an oxide of Al and Ti 1.5 eV too high. So a change in the barrier for electrons between insulators was no better than predicting none. Where our DFT code holds a lanthanide's 4f shell in the core, it uses pslibrary's PAW files with an added f projector. That projector was set by agreement with VASP, so a repeat in VASP isn't wholly independent.", "caveats": ["The learned potential treated Tb as Y. DFT has Tb with its 4f shell in the core, so the edges leave out any 4f levels.", "By our own rule, a cell is partly crystallised if its cations' strongest Bragg peak is over half a perfect crystal's. Glassy ones have 0.15 to 0.4 of it, and some lie between.", "The hybrid's gaps of these glasses can miss those of real films by about 2 eV either way. Silica's is 9.9 eV against a measured 8.9 (Afanas'ev and Stesmans, 2000), and MgO's barriers on GaN are 2.3 eV for holes and 0.1 for electrons, against a measured 1.2 and 2.8 (Supardan and colleagues, 2019)."], "quench_ps": 14.1, "partly_crystallised": false, "strongest_bragg_peak_of_the_cations": 0.31, "barriers_ev": {"electrons": 0.995, "holes": 1.387}, "r2scan_gap_at_one_k_point_ev": 2.347, "largest_force_left_ev_angstrom": 0.117, "structure_from_learned_potential": {"lattice_angstrom": [[9.567, 5.524, 0.0], [-9.567, 5.524, 0.0], [0.0, 0.0, 45.596]], "sites_fractional": [["Ga", 0.0061, 0.5089, 0.6172], ["Ga", 0.1715, 0.8467, 0.6171], ["Ga", 0.9962, 0.9981, 0.6142], ["Ga", 0.1733, 0.3323, 0.6159], ["Ga", 0.3333, 0.6741, 0.6166], ["Ga", 0.3421, 0.1716, 0.6124], ["Ga", 0.5028, 0.5041, 0.6073], ["Ga", 0.672, 0.8395, 0.6164], ["Ga", 0.5098, 0.0048, 0.6135], ["Ga", 0.6705, 0.3356, 0.6148], ["Ga", 0.8375, 0.6658, 0.6177], ["Ga", 0.8413, 0.1783, 0.6176], ["N", 0.1688, 0.6757, 0.6021], ["N", 0.341, 0.0037, 0.6003], ["N", 0.1688, 0.1647, 0.6007], ["N", 0.3356, 0.506, 0.6018], ["N", 0.5039, 0.8327, 0.6012], ["N", 0.5067, 0.3402, 0.5993], ["N", 0.6725, 0.6719, 0.6021], ["N", 0.8333, 0.0066, 0.6015], ["N", 0.6756, 0.173, 0.6004], ["N", 0.8381, 0.5026, 0.6016], ["N", 0.9985, 0.8322, 0.6015], ["N", 0.0099, 0.3429, 0.6024], ["Ga", 0.1663, 0.6678, 0.5592], ["Ga", 0.3337, 0.9991, 0.558], ["Ga", 0.1663, 0.1662, 0.5582], ["Ga", 0.3313, 0.5008, 0.5579], ["Ga", 0.5004, 0.8328, 0.5586], ["Ga", 0.5012, 0.3327, 0.5567], ["Ga", 0.6702, 0.6698, 0.558], ["Ga", 0.8331, 0.0016, 0.5587], ["Ga", 0.6686, 0.1675, 0.5583], ["Ga", 0.8346, 0.5006, 0.5589], ["Ga", 0.0001, 0.8327, 0.5588], ["Ga", 0.0005, 0.3346, 0.5593], ["N", 0.0, 0.5, 0.5443], ["N", 0.1667, 0.8333, 0.5443], ["N", 0.0, 0.0, 0.5443], ["N", 0.1667, 0.3333, 0.5443], ["N", 0.3333, 0.6667, 0.5443], ["N", 0.3333, 0.1667, 0.5443], ["N", 0.5, 0.5, 0.5443], ["N", 0.6667, 0.8333, 0.5443], ["N", 0.5, 0.0, 0.5443], ["N", 0.6667, 0.3333, 0.5443], ["N", 0.8333, 0.6667, 0.5443], ["N", 0.8333, 0.1667, 0.5443], ["Ga", 0.0, 0.5, 0.5014], ["Ga", 0.1667, 0.8333, 0.5014], ["Ga", 0.0, 0.0, 0.5014], ["Ga", 0.1667, 0.3333, 0.5014], ["Ga", 0.3333, 0.6667, 0.5014], ["Ga", 0.3333, 0.1667, 0.5014], ["Ga", 0.5, 0.5, 0.5014], ["Ga", 0.6667, 0.8333, 0.5014], ["Ga", 0.5, 0.0, 0.5014], ["Ga", 0.6667, 0.3333, 0.5014], ["Ga", 0.8333, 0.6667, 0.5014], ["Ga", 0.8333, 0.1667, 0.5014], ["N", 0.1667, 0.6667, 0.4874], ["N", 0.3333, 1.0, 0.4874], ["N", 0.1667, 0.1667, 0.4874], ["N", 0.3333, 0.5, 0.4874], ["N", 0.5, 0.8333, 0.4874], ["N", 0.5, 0.3333, 0.4874], ["N", 0.6667, 0.6667, 0.4874], ["N", 0.8333, 1.0, 0.4874], ["N", 0.6667, 0.1667, 0.4874], ["N", 0.8333, 0.5, 0.4874], ["N", 0.0, 0.8333, 0.4874], ["N", 1.0, 0.3333, 0.4874], ["Ga", 0.1667, 0.6667, 0.4445], ["Ga", 0.3333, 1.0, 0.4445], ["Ga", 0.1667, 0.1667, 0.4445], ["Ga", 0.3333, 0.5, 0.4445], ["Ga", 0.5, 0.8333, 0.4445], ["Ga", 0.5, 0.3333, 0.4445], ["Ga", 0.6667, 0.6667, 0.4445], ["Ga", 0.8333, 1.0, 0.4445], ["Ga", 0.6667, 0.1667, 0.4445], ["Ga", 0.8333, 0.5, 0.4445], ["Ga", 0.0, 0.8333, 0.4445], ["Ga", 1.0, 0.3333, 0.4445], ["N", 0.0, 0.5, 0.4304], ["N", 0.1667, 0.8333, 0.4304], ["N", 0.0, 0.0, 0.4304], ["N", 0.1667, 0.3333, 0.4304], ["N", 0.3333, 0.6667, 0.4304], ["N", 0.3333, 0.1667, 0.4304], ["N", 0.5, 0.5, 0.4304], ["N", 0.6667, 0.8333, 0.4304], ["N", 0.5, 0.0, 0.4304], ["N", 0.6667, 0.3333, 0.4304], ["N", 0.8333, 0.6667, 0.4304], ["N", 0.8333, 0.1667, 0.4304], ["Ga", 0.0, 0.5, 0.3875], ["Ga", 0.1667, 0.8333, 0.3875], ["Ga", 0.0, 0.0, 0.3875], ["Ga", 0.1667, 0.3333, 0.3875], ["Ga", 0.3333, 0.6667, 0.3875], ["Ga", 0.3333, 0.1667, 0.3875], ["Ga", 0.5, 0.5, 0.3875], ["Ga", 0.6667, 0.8333, 0.3875], ["Ga", 0.5, 0.0, 0.3875], ["Ga", 0.6667, 0.3333, 0.3875], ["Ga", 0.8333, 0.6667, 0.3875], ["Ga", 0.8333, 0.1667, 0.3875], ["N", 0.1667, 0.6667, 0.3735], ["N", 0.3333, 1.0, 0.3735], ["N", 0.1667, 0.1667, 0.3735], ["N", 0.3333, 0.5, 0.3735], ["N", 0.5, 0.8333, 0.3735], ["N", 0.5, 0.3333, 0.3735], ["N", 0.6667, 0.6667, 0.3735], ["N", 0.8333, 1.0, 0.3735], ["N", 0.6667, 0.1667, 0.3735], ["N", 0.8333, 0.5, 0.3735], ["N", 0.0, 0.8333, 0.3735], ["N", 1.0, 0.3333, 0.3735], ["H", 0.3333, 1.0, 0.3511], ["H", 0.1667, 0.1667, 0.3511], ["H", 0.3333, 0.5, 0.3511], ["H", 0.5, 0.8333, 0.3511], ["H", 0.6667, 0.6667, 0.3511], ["H", 0.6667, 0.1667, 0.3511], ["H", 0.8333, 0.5, 0.3511], ["H", 0.0, 0.8333, 0.3511], ["H", 1.0, 0.3333, 0.3511], ["Ga", 0.9985, 0.5, 0.001], ["Ga", 0.1705, 0.8352, 0.9987], ["Ga", 0.9958, 0.9935, 0.0011], ["Ga", 0.1631, 0.3274, 0.0], ["Ga", 0.331, 0.6626, 0.0002], ["Ga", 0.3387, 0.1655, 0.0007], ["Ga", 0.5017, 0.4999, 0.0005], ["Ga", 0.664, 0.8288, 0.9994], ["Ga", 0.4977, 0.9933, 0.0005], ["Ga", 0.6683, 0.3297, 0.0011], ["Ga", 0.8315, 0.6627, 0.0014], ["Ga", 0.8299, 0.1626, 0.0016], ["N", 0.1662, 0.6665, 0.014], ["N", 0.334, 0.998, 0.0144], ["N", 0.167, 0.1627, 0.0136], ["N", 0.331, 0.4942, 0.0136], ["N", 0.4984, 0.8277, 0.0143], ["N", 0.5023, 0.334, 0.0143], ["N", 0.6658, 0.665, 0.0147], ["N", 0.8305, 0.9963, 0.0145], ["N", 0.6635, 0.1611, 0.0149], ["N", 0.8318, 0.4964, 0.0151], ["N", 0.0014, 0.83, 0.0141], ["N", 0.9988, 0.3314, 0.0139], ["Ga", 0.1669, 0.6672, 0.0567], ["Ga", 0.3332, 0.9994, 0.057], ["Ga", 0.167, 0.1663, 0.0567], ["Ga", 0.3332, 0.4994, 0.0567], ["Ga", 0.5002, 0.8327, 0.0569], ["Ga", 0.5005, 0.3337, 0.057], ["Ga", 0.6666, 0.6668, 0.0571], ["Ga", 0.8326, 0.9991, 0.0571], ["Ga", 0.666, 0.1658, 0.0573], ["Ga", 0.8331, 0.4995, 0.0574], ["Ga", 0.0008, 0.8329, 0.0568], ["Ga", 0.0001, 0.3333, 0.057], ["N", 0.0, 0.5, 0.071], ["N", 0.1667, 0.8333, 0.071], ["N", 0.0, 0.0, 0.071], ["N", 0.1667, 0.3333, 0.071], ["N", 0.3333, 0.6667, 0.071], ["N", 0.3333, 0.1667, 0.071], ["N", 0.5, 0.5, 0.071], ["N", 0.6667, 0.8333, 0.071], ["N", 0.5, 0.0, 0.071], ["N", 0.6667, 0.3333, 0.071], ["N", 0.8333, 0.6667, 0.071], ["N", 0.8333, 0.1667, 0.071], ["Ga", 0.0, 0.5, 0.1139], ["Ga", 0.1667, 0.8333, 0.1139], ["Ga", 0.0, 0.0, 0.1139], ["Ga", 0.1667, 0.3333, 0.1139], ["Ga", 0.3333, 0.6667, 0.1139], ["Ga", 0.3333, 0.1667, 0.1139], ["Ga", 0.5, 0.5, 0.1139], ["Ga", 0.6667, 0.8333, 0.1139], ["Ga", 0.5, 0.0, 0.1139], ["Ga", 0.6667, 0.3333, 0.1139], ["Ga", 0.8333, 0.6667, 0.1139], ["Ga", 0.8333, 0.1667, 0.1139], ["N", 0.1667, 0.6667, 0.128], ["N", 0.3333, 1.0, 0.128], ["N", 0.1667, 0.1667, 0.128], ["N", 0.3333, 0.5, 0.128], ["N", 0.5, 0.8333, 0.128], ["N", 0.5, 0.3333, 0.128], ["N", 0.6667, 0.6667, 0.128], ["N", 0.8333, 1.0, 0.128], ["N", 0.6667, 0.1667, 0.128], ["N", 0.8333, 0.5, 0.128], ["N", 0.0, 0.8333, 0.128], ["N", 1.0, 0.3333, 0.128], ["Ga", 0.1667, 0.6667, 0.1709], ["Ga", 0.3333, 1.0, 0.1709], ["Ga", 0.1667, 0.1667, 0.1709], ["Ga", 0.3333, 0.5, 0.1709], ["Ga", 0.5, 0.8333, 0.1709], ["Ga", 0.5, 0.3333, 0.1709], ["Ga", 0.6667, 0.6667, 0.1709], ["Ga", 0.8333, 1.0, 0.1709], ["Ga", 0.6667, 0.1667, 0.1709], ["Ga", 0.8333, 0.5, 0.1709], ["Ga", 0.0, 0.8333, 0.1709], ["Ga", 1.0, 0.3333, 0.1709], ["N", 0.0, 0.5, 0.1849], ["N", 0.1667, 0.8333, 0.1849], ["N", 0.0, 0.0, 0.1849], ["N", 0.1667, 0.3333, 0.1849], ["N", 0.3333, 0.6667, 0.1849], ["N", 0.3333, 0.1667, 0.1849], ["N", 0.5, 0.5, 0.1849], ["N", 0.6667, 0.8333, 0.1849], ["N", 0.5, 0.0, 0.1849], ["N", 0.6667, 0.3333, 0.1849], ["N", 0.8333, 0.6667, 0.1849], ["N", 0.8333, 0.1667, 0.1849], ["Ga", 0.0, 0.5, 0.2278], ["Ga", 0.1667, 0.8333, 0.2278], ["Ga", 0.0, 0.0, 0.2278], ["Ga", 0.1667, 0.3333, 0.2278], ["Ga", 0.3333, 0.6667, 0.2278], ["Ga", 0.3333, 0.1667, 0.2278], ["Ga", 0.5, 0.5, 0.2278], ["Ga", 0.6667, 0.8333, 0.2278], ["Ga", 0.5, 0.0, 0.2278], ["Ga", 0.6667, 0.3333, 0.2278], ["Ga", 0.8333, 0.6667, 0.2278], ["Ga", 0.8333, 0.1667, 0.2278], ["N", 0.1667, 0.6667, 0.2419], ["N", 0.3333, 1.0, 0.2419], ["N", 0.1667, 0.1667, 0.2419], ["N", 0.3333, 0.5, 0.2419], ["N", 0.5, 0.8333, 0.2419], ["N", 0.5, 0.3333, 0.2419], ["N", 0.6667, 0.6667, 0.2419], ["N", 0.8333, 1.0, 0.2419], ["N", 0.6667, 0.1667, 0.2419], ["N", 0.8333, 0.5, 0.2419], ["N", 0.0, 0.8333, 0.2419], ["N", 1.0, 0.3333, 0.2419], ["H", 0.3333, 1.0, 0.2642], ["H", 0.1667, 0.1667, 0.2642], ["H", 0.3333, 0.5, 0.2642], ["H", 0.5, 0.8333, 0.2642], ["H", 0.6667, 0.6667, 0.2642], ["H", 0.6667, 0.1667, 0.2642], ["H", 0.8333, 0.5, 0.2642], ["H", 0.0, 0.8333, 0.2642], ["H", 1.0, 0.3333, 0.2642], ["O", 0.051, 0.1749, 0.7055], ["Tb", 0.5612, 0.7439, 0.8643], ["Lu", 0.7151, 0.6962, 0.6885], ["O", 0.3984, 0.6635, 0.9003], ["Tb", 0.8286, 0.9931, 0.9328], ["O", 0.8126, 0.6312, 0.6575], ["O", 0.7829, 0.811, 0.7783], ["Lu", 0.7573, 0.6279, 0.807], ["O", 0.8783, 0.206, 0.6575], ["O", 0.95, 0.6858, 0.7833], ["Tb", 0.3313, 0.4938, 0.9326], ["O", 0.3713, 0.9049, 0.7036], ["O", 0.0137, 0.0593, 0.9], ["O", 0.749, 0.0524, 0.774], ["Tb", 0.9205, 0.3844, 0.8202], ["O", 0.1004, 0.3727, 0.8378], ["O", 0.1038, 0.7529, 0.7298], ["O", 0.4549, 0.8787, 0.7636], ["O", 0.3238, 0.6486, 0.9602], ["Lu", 0.3566, 0.5498, 0.7346], ["Lu", 0.9424, 0.7988, 0.747], ["O", 0.1582, 0.3851, 0.7582], ["O", 0.988, 0.9919, 0.9608], ["O", 0.3567, 0.1749, 0.9603], ["Tb", 0.0455, 0.5243, 0.7505], ["O", 0.9902, 0.0483, 0.8365], ["Lu", 0.7951, 0.9596, 0.8123], ["O", 0.1194, 0.8895, 0.8493], ["O", 0.131, 0.377, 0.9002], ["Tb", 0.0732, 0.3771, 0.6821], ["O", 0.3347, 0.3033, 0.9112], ["Tb", 0.4968, 0.2818, 0.8078], ["O", 0.3882, 0.5412, 0.8455], ["O", 0.8353, 0.8663, 0.716], ["Lu", 0.8533, 0.0336, 0.6827], ["O", 0.9887, 0.502, 0.9603], ["Lu", 0.987, 0.2037, 0.8681], ["O", 0.859, 0.3589, 0.7749], ["O", 0.8125, 0.1499, 0.836], ["Tb", 0.3488, 0.8115, 0.929], ["O", 0.3701, 0.191, 0.6518], ["O", 0.6261, 0.2839, 0.9013], ["O", 0.3317, 0.1744, 0.8459], ["Lu", 0.8079, 0.4521, 0.6831], ["O", 0.7539, 0.7713, 0.8403], ["Lu", 0.2991, 0.9459, 0.7437], ["O", 0.2905, 0.2556, 0.7913], ["Tb", 0.1789, 0.1133, 0.6741], ["O", 0.418, 0.6132, 0.7788], ["Tb", 0.4199, 0.3801, 0.8678], ["Tb", 0.1719, 0.1336, 0.9364], ["Lu", 0.1766, 0.7304, 0.6838], ["O", 0.6057, 0.4699, 0.782], ["O", 0.8111, 0.1515, 0.905], ["O", 0.2937, 0.1032, 0.7152], ["Tb", 0.9321, 0.8696, 0.872], ["O", 0.2834, 0.7565, 0.8456], ["O", 0.7292, 0.8347, 0.8983], ["Lu", 0.0081, 0.6786, 0.9371], ["O", 0.8812, 0.6913, 0.9024], ["O", 0.8287, 0.6529, 0.9614], ["Lu", 0.7579, 0.2107, 0.7389], ["O", 0.6633, 0.3093, 0.961], ["O", 0.6578, 0.3187, 0.6543], ["O", 0.1828, 0.8396, 0.9578], ["O", 0.4942, 0.976, 0.9602], ["O", 0.6811, 0.8336, 0.6578], ["Lu", 0.6366, 0.1405, 0.9353], ["Lu", 0.5734, 0.0475, 0.7941], ["O", 0.9015, 0.5778, 0.8359], ["Tb", 0.163, 0.0498, 0.8124], ["O", 0.9794, 0.9898, 0.6542], ["O", 0.6415, 0.2713, 0.7115], ["O", 0.7554, 0.5668, 0.7176], ["Tb", 0.5743, 0.3855, 0.7391], ["O", 0.4853, 0.9915, 0.894], ["Lu", 0.5213, 0.3425, 0.9348], ["O", 0.1764, 0.8846, 0.6565], ["Lu", 0.697, 0.6756, 0.9319], ["O", 0.146, 0.6647, 0.9064], ["Lu", 0.3497, 0.977, 0.8545], ["O", 0.1981, 0.3205, 0.6552], ["O", 0.3861, 0.3829, 0.7266], ["Lu", 0.6658, 0.8649, 0.7461], ["O", 0.5474, 0.136, 0.8337], ["Tb", 0.9807, 0.3419, 0.934], ["O", 0.8205, 0.1604, 0.9606], ["O", 0.3229, 0.6885, 0.6567], ["Lu", 0.3733, 0.7499, 0.8015], ["Lu", 0.0951, 0.731, 0.8179], ["O", 0.5424, 0.0089, 0.6527], ["O", 0.8751, 0.3706, 0.87], ["Tb", 0.1903, 0.2031, 0.7432], ["Tb", 0.7694, 0.4947, 0.8763], ["O", 0.5714, 0.8767, 0.8248], ["O", 0.6721, 0.8225, 0.9592], ["O", 0.5864, 0.5162, 0.9001], ["O", 0.9181, 0.3804, 0.7147], ["Tb", 0.2545, 0.4288, 0.8016], ["O", 0.6903, 0.0159, 0.7129], ["O", 0.1115, 0.9895, 0.7646], ["O", 0.3001, 0.9338, 0.8028], ["O", 0.544, 0.7028, 0.7134], ["Tb", 0.4859, 0.1316, 0.6798], ["Tb", 0.2025, 0.5641, 0.8716], ["O", 0.2005, 0.5686, 0.7119], ["O", 0.0123, 0.525, 0.659], ["O", 0.1468, 0.583, 0.7977], ["O", 0.1488, 0.3137, 0.9583], ["Tb", 0.504, 0.8388, 0.6816], ["Lu", 0.6809, 0.1642, 0.8699], ["O", 0.5109, 0.507, 0.9589], ["O", 0.6119, 0.4424, 0.8417], ["O", 0.5413, 0.1858, 0.7679]]}, "structure_after_r2scan": {"lattice_angstrom": [[9.567, 5.524, 0.0], [-9.567, 5.524, 0.0], [0.0, 0.0, 45.596]], "sites_fractional": [["Ga", 0.0029, 0.5088, 0.6171], ["Ga", 0.1711, 0.8464, 0.6169], ["Ga", 0.9971, 0.9979, 0.615], ["Ga", 0.1712, 0.3323, 0.6157], ["Ga", 0.3294, 0.6709, 0.6167], ["Ga", 0.3394, 0.1707, 0.6129], ["Ga", 0.5013, 0.5025, 0.6076], ["Ga", 0.669, 0.8368, 0.6159], ["Ga", 0.5073, 0.0022, 0.6129], ["Ga", 0.6672, 0.3323, 0.6145], ["Ga", 0.8341, 0.6637, 0.6175], ["Ga", 0.8391, 0.1771, 0.6174], ["N", 0.1664, 0.6747, 0.602], ["N", 0.34, 0.0045, 0.6002], ["N", 0.1673, 0.1649, 0.6008], ["N", 0.3342, 0.5045, 0.6016], ["N", 0.5006, 0.8297, 0.601], ["N", 0.5044, 0.3384, 0.5992], ["N", 0.6706, 0.6703, 0.6016], ["N", 0.8331, 0.0053, 0.6019], ["N", 0.6737, 0.1705, 0.6001], ["N", 0.8349, 0.5004, 0.6015], ["N", 0.9973, 0.8314, 0.6018], ["N", 0.0078, 0.3426, 0.6024], ["Ga", 0.1659, 0.6678, 0.5593], ["Ga", 0.3336, 0.9994, 0.5581], ["Ga", 0.1661, 0.166, 0.5584], ["Ga", 0.3312, 0.5008, 0.5581], ["Ga", 0.4999, 0.8323, 0.5586], ["Ga", 0.5009, 0.3325, 0.5569], ["Ga", 0.6698, 0.6694, 0.5581], ["Ga", 0.8333, 0.0017, 0.5591], ["Ga", 0.6684, 0.1672, 0.5582], ["Ga", 0.8343, 0.5004, 0.559], ["Ga", 0.9999, 0.8327, 0.5591], ["Ga", 0.0004, 0.3348, 0.5594], ["N", 0.0, 0.5, 0.5443], ["N", 0.1667, 0.8333, 0.5443], ["N", 0.0, 0.0, 0.5443], ["N", 0.1667, 0.3333, 0.5443], ["N", 0.3333, 0.6667, 0.5443], ["N", 0.3333, 0.1667, 0.5443], ["N", 0.5, 0.5, 0.5443], ["N", 0.6667, 0.8333, 0.5443], ["N", 0.5, 0.0, 0.5443], ["N", 0.6667, 0.3333, 0.5443], ["N", 0.8333, 0.6667, 0.5443], ["N", 0.8333, 0.1667, 0.5443], ["Ga", 0.0, 0.5, 0.5014], ["Ga", 0.1667, 0.8333, 0.5014], ["Ga", 0.0, 0.0, 0.5014], ["Ga", 0.1667, 0.3333, 0.5014], ["Ga", 0.3333, 0.6667, 0.5014], ["Ga", 0.3333, 0.1667, 0.5014], ["Ga", 0.5, 0.5, 0.5014], ["Ga", 0.6667, 0.8333, 0.5014], ["Ga", 0.5, 0.0, 0.5014], ["Ga", 0.6667, 0.3333, 0.5014], ["Ga", 0.8333, 0.6667, 0.5014], ["Ga", 0.8333, 0.1667, 0.5014], ["N", 0.1667, 0.6667, 0.4874], ["N", 0.3333, 1.0, 0.4874], ["N", 0.1667, 0.1667, 0.4874], ["N", 0.3333, 0.5, 0.4874], ["N", 0.5, 0.8333, 0.4874], ["N", 0.5, 0.3333, 0.4874], ["N", 0.6667, 0.6667, 0.4874], ["N", 0.8333, 1.0, 0.4874], ["N", 0.6667, 0.1667, 0.4874], ["N", 0.8333, 0.5, 0.4874], ["N", 0.0, 0.8333, 0.4874], ["N", 1.0, 0.3333, 0.4874], ["Ga", 0.1667, 0.6667, 0.4445], ["Ga", 0.3333, 1.0, 0.4445], ["Ga", 0.1667, 0.1667, 0.4445], ["Ga", 0.3333, 0.5, 0.4445], ["Ga", 0.5, 0.8333, 0.4445], ["Ga", 0.5, 0.3333, 0.4445], ["Ga", 0.6667, 0.6667, 0.4445], ["Ga", 0.8333, 1.0, 0.4445], ["Ga", 0.6667, 0.1667, 0.4445], ["Ga", 0.8333, 0.5, 0.4445], ["Ga", 0.0, 0.8333, 0.4445], ["Ga", 1.0, 0.3333, 0.4445], ["N", 0.0, 0.5, 0.4304], ["N", 0.1667, 0.8333, 0.4304], ["N", 0.0, 0.0, 0.4304], ["N", 0.1667, 0.3333, 0.4304], ["N", 0.3333, 0.6667, 0.4304], ["N", 0.3333, 0.1667, 0.4304], ["N", 0.5, 0.5, 0.4304], ["N", 0.6667, 0.8333, 0.4304], ["N", 0.5, 0.0, 0.4304], ["N", 0.6667, 0.3333, 0.4304], ["N", 0.8333, 0.6667, 0.4304], ["N", 0.8333, 0.1667, 0.4304], ["Ga", 0.0, 0.5, 0.3875], ["Ga", 0.1667, 0.8333, 0.3875], ["Ga", 0.0, 0.0, 0.3875], ["Ga", 0.1667, 0.3333, 0.3875], ["Ga", 0.3333, 0.6667, 0.3875], ["Ga", 0.3333, 0.1667, 0.3875], ["Ga", 0.5, 0.5, 0.3875], ["Ga", 0.6667, 0.8333, 0.3875], ["Ga", 0.5, 0.0, 0.3875], ["Ga", 0.6667, 0.3333, 0.3875], ["Ga", 0.8333, 0.6667, 0.3875], ["Ga", 0.8333, 0.1667, 0.3875], ["N", 0.1667, 0.6667, 0.3735], ["N", 0.3333, 1.0, 0.3735], ["N", 0.1667, 0.1667, 0.3735], ["N", 0.3333, 0.5, 0.3735], ["N", 0.5, 0.8333, 0.3735], ["N", 0.5, 0.3333, 0.3735], ["N", 0.6667, 0.6667, 0.3735], ["N", 0.8333, 1.0, 0.3735], ["N", 0.6667, 0.1667, 0.3735], ["N", 0.8333, 0.5, 0.3735], ["N", 0.0, 0.8333, 0.3735], ["N", 1.0, 0.3333, 0.3735], ["H", 0.3333, 1.0, 0.3511], ["H", 0.1667, 0.1667, 0.3511], ["H", 0.3333, 0.5, 0.3511], ["H", 0.5, 0.8333, 0.3511], ["H", 0.6667, 0.6667, 0.3511], ["H", 0.6667, 0.1667, 0.3511], ["H", 0.8333, 0.5, 0.3511], ["H", 0.0, 0.8333, 0.3511], ["H", 1.0, 0.3333, 0.3511], ["Ga", 0.9976, 0.5015, 0.0007], ["Ga", 0.1679, 0.8359, 0.9987], ["Ga", 0.9927, 0.9931, 0.0013], ["Ga", 0.1623, 0.327, 0.9999], ["Ga", 0.3291, 0.6623, 0.9998], ["Ga", 0.3377, 0.1652, 0.0008], ["Ga", 0.5, 0.5, 0.0003], ["Ga", 0.662, 0.8283, 0.9993], ["Ga", 0.4963, 0.9934, 0.0005], ["Ga", 0.6666, 0.3308, 0.0006], ["Ga", 0.8296, 0.6632, 0.0013], ["Ga", 0.8269, 0.1617, 0.0018], ["N", 0.165, 0.6674, 0.0138], ["N", 0.3326, 0.9976, 0.0144], ["N", 0.1655, 0.1622, 0.0135], ["N", 0.3294, 0.4943, 0.0135], ["N", 0.4964, 0.8273, 0.0142], ["N", 0.5011, 0.3344, 0.0143], ["N", 0.664, 0.6648, 0.0147], ["N", 0.8277, 0.996, 0.0147], ["N", 0.6615, 0.1621, 0.0149], ["N", 0.8309, 0.4969, 0.0149], ["N", 0.9994, 0.8302, 0.0142], ["N", 0.9975, 0.3317, 0.0134], ["Ga", 0.1668, 0.6675, 0.0566], ["Ga", 0.3331, 0.9992, 0.057], ["Ga", 0.1668, 0.1663, 0.0567], ["Ga", 0.333, 0.4995, 0.0566], ["Ga", 0.4999, 0.8326, 0.0567], ["Ga", 0.5005, 0.3339, 0.057], ["Ga", 0.6663, 0.6668, 0.0571], ["Ga", 0.8321, 0.999, 0.0572], ["Ga", 0.6655, 0.166, 0.0573], ["Ga", 0.8329, 0.4995, 0.0572], ["Ga", 0.0005, 0.8328, 0.0569], ["Ga", 1.0, 0.3335, 0.0568], ["N", 0.0, 0.5, 0.071], ["N", 0.1667, 0.8333, 0.071], ["N", 0.0, 0.0, 0.071], ["N", 0.1667, 0.3333, 0.071], ["N", 0.3333, 0.6667, 0.071], ["N", 0.3333, 0.1667, 0.071], ["N", 0.5, 0.5, 0.071], ["N", 0.6667, 0.8333, 0.071], ["N", 0.5, 0.0, 0.071], ["N", 0.6667, 0.3333, 0.071], ["N", 0.8333, 0.6667, 0.071], ["N", 0.8333, 0.1667, 0.071], ["Ga", 0.0, 0.5, 0.1139], ["Ga", 0.1667, 0.8333, 0.1139], ["Ga", 0.0, 0.0, 0.1139], ["Ga", 0.1667, 0.3333, 0.1139], ["Ga", 0.3333, 0.6667, 0.1139], ["Ga", 0.3333, 0.1667, 0.1139], ["Ga", 0.5, 0.5, 0.1139], ["Ga", 0.6667, 0.8333, 0.1139], ["Ga", 0.5, 0.0, 0.1139], ["Ga", 0.6667, 0.3333, 0.1139], ["Ga", 0.8333, 0.6667, 0.1139], ["Ga", 0.8333, 0.1667, 0.1139], ["N", 0.1667, 0.6667, 0.128], ["N", 0.3333, 1.0, 0.128], ["N", 0.1667, 0.1667, 0.128], ["N", 0.3333, 0.5, 0.128], ["N", 0.5, 0.8333, 0.128], ["N", 0.5, 0.3333, 0.128], ["N", 0.6667, 0.6667, 0.128], ["N", 0.8333, 1.0, 0.128], ["N", 0.6667, 0.1667, 0.128], ["N", 0.8333, 0.5, 0.128], ["N", 0.0, 0.8333, 0.128], ["N", 1.0, 0.3333, 0.128], ["Ga", 0.1667, 0.6667, 0.1709], ["Ga", 0.3333, 1.0, 0.1709], ["Ga", 0.1667, 0.1667, 0.1709], ["Ga", 0.3333, 0.5, 0.1709], ["Ga", 0.5, 0.8333, 0.1709], ["Ga", 0.5, 0.3333, 0.1709], ["Ga", 0.6667, 0.6667, 0.1709], ["Ga", 0.8333, 1.0, 0.1709], ["Ga", 0.6667, 0.1667, 0.1709], ["Ga", 0.8333, 0.5, 0.1709], ["Ga", 0.0, 0.8333, 0.1709], ["Ga", 1.0, 0.3333, 0.1709], ["N", 0.0, 0.5, 0.1849], ["N", 0.1667, 0.8333, 0.1849], ["N", 0.0, 0.0, 0.1849], ["N", 0.1667, 0.3333, 0.1849], ["N", 0.3333, 0.6667, 0.1849], ["N", 0.3333, 0.1667, 0.1849], ["N", 0.5, 0.5, 0.1849], ["N", 0.6667, 0.8333, 0.1849], ["N", 0.5, 0.0, 0.1849], ["N", 0.6667, 0.3333, 0.1849], ["N", 0.8333, 0.6667, 0.1849], ["N", 0.8333, 0.1667, 0.1849], ["Ga", 0.0, 0.5, 0.2278], ["Ga", 0.1667, 0.8333, 0.2278], ["Ga", 0.0, 0.0, 0.2278], ["Ga", 0.1667, 0.3333, 0.2278], ["Ga", 0.3333, 0.6667, 0.2278], ["Ga", 0.3333, 0.1667, 0.2278], ["Ga", 0.5, 0.5, 0.2278], ["Ga", 0.6667, 0.8333, 0.2278], ["Ga", 0.5, 0.0, 0.2278], ["Ga", 0.6667, 0.3333, 0.2278], ["Ga", 0.8333, 0.6667, 0.2278], ["Ga", 0.8333, 0.1667, 0.2278], ["N", 0.1667, 0.6667, 0.2419], ["N", 0.3333, 1.0, 0.2419], ["N", 0.1667, 0.1667, 0.2419], ["N", 0.3333, 0.5, 0.2419], ["N", 0.5, 0.8333, 0.2419], ["N", 0.5, 0.3333, 0.2419], ["N", 0.6667, 0.6667, 0.2419], ["N", 0.8333, 1.0, 0.2419], ["N", 0.6667, 0.1667, 0.2419], ["N", 0.8333, 0.5, 0.2419], ["N", 0.0, 0.8333, 0.2419], ["N", 1.0, 0.3333, 0.2419], ["H", 0.3333, 1.0, 0.2642], ["H", 0.1667, 0.1667, 0.2642], ["H", 0.3333, 0.5, 0.2642], ["H", 0.5, 0.8333, 0.2642], ["H", 0.6667, 0.6667, 0.2642], ["H", 0.6667, 0.1667, 0.2642], ["H", 0.8333, 0.5, 0.2642], ["H", 0.0, 0.8333, 0.2642], ["H", 1.0, 0.3333, 0.2642], ["O", 0.0304, 0.1805, 0.7059], ["Tb", 0.5524, 0.7391, 0.863], ["Lu", 0.7016, 0.6864, 0.6887], ["O", 0.3863, 0.6664, 0.8996], ["Tb", 0.8183, 0.991, 0.9324], ["O", 0.8002, 0.6242, 0.6567], ["O", 0.7618, 0.7888, 0.7777], ["Lu", 0.736, 0.609, 0.8043], ["O", 0.8731, 0.2053, 0.6573], ["O", 0.9268, 0.654, 0.7792], ["Tb", 0.3261, 0.4926, 0.931], ["O", 0.366, 0.9008, 0.7047], ["O", 0.0034, 0.0588, 0.9002], ["O", 0.7721, 0.049, 0.7716], ["Tb", 0.908, 0.386, 0.8194], ["O", 0.0862, 0.3704, 0.8384], ["O", 0.09, 0.7552, 0.7287], ["O", 0.4858, 0.9123, 0.7644], ["O", 0.3153, 0.6444, 0.9599], ["Lu", 0.3426, 0.5491, 0.7347], ["Lu", 0.9351, 0.8031, 0.7476], ["O", 0.1371, 0.3892, 0.7589], ["O", 0.9767, 0.9907, 0.9614], ["O", 0.3543, 0.1732, 0.9605], ["Tb", 0.036, 0.5418, 0.7498], ["O", 0.9725, 0.0436, 0.8378], ["Lu", 0.7865, 0.9456, 0.8111], ["O", 0.1049, 0.8824, 0.8486], ["O", 0.122, 0.382, 0.8997], ["Tb", 0.0683, 0.3847, 0.6818], ["O", 0.3214, 0.2948, 0.9112], ["Tb", 0.4708, 0.2686, 0.8069], ["O", 0.3735, 0.538, 0.8459], ["O", 0.8295, 0.8582, 0.7148], ["Lu", 0.8467, 0.0269, 0.6813], ["O", 0.9901, 0.5062, 0.9598], ["Lu", 0.9697, 0.2026, 0.8677], ["O", 0.7865, 0.3034, 0.7785], ["O", 0.7932, 0.1459, 0.8334], ["Tb", 0.3433, 0.8125, 0.9291], ["O", 0.366, 0.1966, 0.652], ["O", 0.6129, 0.2819, 0.9005], ["O", 0.3152, 0.1627, 0.8466], ["Lu", 0.7917, 0.4438, 0.6827], ["O", 0.7436, 0.7572, 0.8397], ["Lu", 0.3168, 0.9654, 0.7464], ["O", 0.2685, 0.2574, 0.793], ["Tb", 0.183, 0.1367, 0.6768], ["O", 0.4034, 0.6269, 0.7778], ["Tb", 0.3994, 0.3716, 0.8671], ["Tb", 0.1639, 0.1222, 0.9368], ["Lu", 0.1688, 0.736, 0.6851], ["O", 0.5786, 0.4527, 0.7793], ["O", 0.7988, 0.1513, 0.9043], ["O", 0.2923, 0.1115, 0.7176], ["Tb", 0.9194, 0.8644, 0.8719], ["O", 0.2788, 0.7641, 0.843], ["O", 0.7177, 0.8309, 0.8979], ["Lu", 0.0016, 0.6793, 0.9367], ["O", 0.8661, 0.6849, 0.9028], ["O", 0.8249, 0.6559, 0.9615], ["Lu", 0.7653, 0.2021, 0.7348], ["O", 0.6604, 0.3146, 0.9604], ["O", 0.6479, 0.3067, 0.6536], ["O", 0.175, 0.8441, 0.9576], ["O", 0.492, 0.9777, 0.9603], ["O", 0.675, 0.8282, 0.6569], ["Lu", 0.6308, 0.1434, 0.9351], ["Lu", 0.6206, 0.0916, 0.7934], ["O", 0.8829, 0.574, 0.8346], ["Tb", 0.1438, 0.0454, 0.813], ["O", 0.9887, 0.9971, 0.6549], ["O", 0.6297, 0.25, 0.7116], ["O", 0.7132, 0.5354, 0.7146], ["Tb", 0.5327, 0.3524, 0.7367], ["O", 0.4723, 0.9916, 0.8945], ["Lu", 0.5112, 0.3401, 0.9343], ["O", 0.1861, 0.8895, 0.6559], ["Lu", 0.6888, 0.6728, 0.9316], ["O", 0.1439, 0.6876, 0.9039], ["Lu", 0.3324, 0.9708, 0.8574], ["O", 0.1949, 0.328, 0.6552], ["O", 0.3503, 0.3728, 0.7244], ["Lu", 0.6532, 0.8586, 0.7464], ["O", 0.5194, 0.1115, 0.8324], ["Tb", 0.9775, 0.337, 0.9357], ["O", 0.8122, 0.1579, 0.961], ["O", 0.3102, 0.6766, 0.6567], ["Lu", 0.3768, 0.7786, 0.7998], ["Lu", 0.0786, 0.7258, 0.8156], ["O", 0.5344, 0.9993, 0.6519], ["O", 0.8538, 0.3625, 0.8675], ["Tb", 0.1586, 0.2038, 0.7456], ["Tb", 0.7526, 0.4918, 0.8749], ["O", 0.5718, 0.8761, 0.8239], ["O", 0.6631, 0.8182, 0.9591], ["O", 0.5662, 0.5156, 0.8996], ["O", 0.9122, 0.3901, 0.7153], ["Tb", 0.243, 0.441, 0.8022], ["O", 0.6826, 0.0054, 0.7112], ["O", 0.0708, 0.9941, 0.7671], ["O", 0.2493, 0.9042, 0.7941], ["O", 0.532, 0.6947, 0.7133], ["Tb", 0.4724, 0.1172, 0.6789], ["Tb", 0.1938, 0.5707, 0.8706], ["O", 0.1919, 0.5778, 0.7128], ["O", 0.0021, 0.5258, 0.6587], ["O", 0.1257, 0.5741, 0.7983], ["O", 0.1454, 0.3099, 0.9581], ["Tb", 0.4934, 0.8289, 0.6814], ["Lu", 0.6629, 0.1585, 0.8685], ["O", 0.5051, 0.5051, 0.9588], ["O", 0.5918, 0.432, 0.8406], ["O", 0.4881, 0.1604, 0.7679]]}, "definitions": "The barrier for holes is the channel's valence edge less the insulator's, and that for electrons is the insulator's conduction edge less the channel's. By our own rule, the glass's valence edge passes over one filled level for every 20 anions, which in oxides usually puts it 0.2 to 0.7 eV under the highest, and with nitrogen can put it further. Its conduction edge passes over up to as many empty levels that are spread over fewer than ten atoms.", "run_times": ["r²SCAN and HSE06 on the channel's crystal in our DFT code (4 atoms): 11 s on 16 vCPUs (Intel Xeon).", "melt, quench and vibrations of the glass with PET-MAD, 6 runs (100 atoms): 1,041 to 2,554 s each on 4 vCPUs (AMD EPYC).", "r²SCAN relaxation of the glass in our DFT code, 6 runs (100 atoms): 253 to 709 s each on 16 vCPUs (Intel Xeon).", "levels of the glass in our DFT code, once with HSE06 and twice with dielectric-dependent PBE0, 6 runs (100 atoms): 587 to 785 s each on 16 vCPUs (Intel Xeon).", "melt and quench of the insulator on the channel with PET-MAD, 10 runs (282 atoms): 692 to 1,531 s each on 16 vCPUs (AMD EPYC, Intel Xeon).", "r²SCAN relaxation of the stack in our DFT code, 10 runs (372 atoms): 395 to 1,055 s each on 16 vCPUs (Intel Xeon)."]}